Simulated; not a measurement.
{"material": "amorphous SiO₂/largely crystalline HfO₂ with an oxide layer of 50% Nb and 50% Zr", "family": "dipole layers between amorphous silica and largely crystalline hafnia", "design": {"dopant": "Nb", "codopant": "Zr", "share": 50}, "added_cations_1e14_per_cm2": {"Nb": 3.63, "Zr": 3.63}, "method": "Learned potentials made this structure. NEP89 quenched the two films, and PET-MAD relaxed them, and then, with every mass set to 25 u, melted the middle of the stack at 5000 K, held it at 3200 K for 4.5 ps, cooled it to 1400 K in 9 ps and then to 100 K, and relaxed it. r²SCAN at 500 eV (PAW, Γ point, dipole correction) then relaxed it for up to 12 steps, towards 0.12 eV/Å. Atoms tagged 0 stayed where the potentials put them, and those tagged 2 moved as one body. The undoped stacks' and crystalline oxides' values were calculated beforehand in the DFT code, with the same PAW files. A threshold shift is the vacuum step of a blank, which is the same stack with a layer of HfO₂, less this stack's.", "check_against_measurements": "This method missed its check: for six elements, differences between mean shifts were 0.32 V off, where 0.25 was allowed and predicting no change gives 0.44. That supports a large change's direction, and not its size. The other quantities are unchecked. No measured shift was compared for Nb. No measured shift was compared for Zr.", "limits": "There is no silicon channel, gate metal or fixed charge, and the layer was put at the interface by hand. The potentials have no explicit long-range electrostatics. PET-MAD's energies favour large dipoles more than r²SCAN's do, so it probably exaggerates differences between layers. The slab's free faces can set its gap. The melt's height is fixed by an assumed volume for each oxide, which the added thickness mostly repeats.", "note": "This is one small glass. Its step scatters from glass to glass by 0.6 to 1.2 V, depending on the layer, so only the mean of many is a prediction. A state's shares are as the DFT code divides it among the atoms, and another division would give other shares.", "zero_of_the_shifts": "The blank only adds HfO₂ to HfO₂, which should shift nothing, yet its vacuum step lies 0.26 ± 0.05 V from that of the stack with no layer, for an unknown cause. So the zero of these shifts is unsure by about that much, and those from the blank were mostly more negative than the measured ones. This layer's mean shift is negative from the blank and positive from the stack with no layer, so the calculation doesn't show which way it moves a threshold.", "threshold_shift_of_all_cells_V": {"mean": -0.132, "standard_error": 0.067, "cells": 126, "mean_from_the_stack_with_no_layer": 0.133}, "r2SCAN": {"vacuum_step_hafnia_less_silica_eV": -1.223, "slab_gap_eV": 3.247, "highest_filled_state_shares": {"Si": 0.0, "O": 0.94, "Hf": 0.05, "Nb": 0.0, "Zr": 0.0}, "lowest_empty_state_shares": {"Si": 0.0, "O": 0.32, "Hf": 0.02, "Nb": 0.64, "Zr": 0.02}, "threshold_shift_V": -0.694, "largest_force_left_eV_per_angstrom": 0.108, "dopants": {"Nb": {"effective_coordination_number": 4.8, "oxygen_bond_angstrom": 1.92, "share_of_its_oxygens_on_Si": 0.22, "share_of_its_oxygens_on_Hf": 0.44}, "Zr": {"effective_coordination_number": 5.36, "oxygen_bond_angstrom": 2.072, "share_of_its_oxygens_on_Si": 0.42, "share_of_its_oxygens_on_Hf": 0.42}}, "Si_O_Si_bridges": 42, "oxygens_on_one_Si": 11, "O_O_bonds": 0}, "structure_from_the_learned_potentials": {"cell_angstrom": [10.5, 10.5, 29.0], "elements": "Si Si O O Si O Si O O O O O Si O O O Si O O O O Si O O Si O O O O O Si O O O O O O Si O O Si O O O Si O O O O O O Si O Si O O O Si O Si Si O Si Si Si Si Si O Si O Si O O O O Hf O Hf O O Hf O O Hf Hf Hf O Hf Hf O Hf O O O O O O O O Hf Hf O O O Hf Hf O Hf O O O O O Hf O O Hf Hf O O O Hf O O O O O Hf O O O Hf Hf O O O O Hf Hf Hf O O O O O O O Nb O Zr O O O O Zr O O O Zr Nb O O Zr O Nb O O O O Nb", "tags": "11101100101010010100111100111001100011101110011100100000011110100000011022212222111112112111122221212221221222112112221111211121112221221121212111111111111111111111111111", "positions_angstrom": [[9.048, 6.434, 12.63], [4.082, 4.702, 10.569], [9.669, 7.647, 9.711], [8.092, 8.083, 7.545], [0.123, 2.76, 8.897], [9.715, 7.887, 12.273], [3.524, 4.917, 7.57], [3.116, 3.634, 6.626], [2.886, 0.69, 10.367], [4.098, 6.416, 5.078], [5.369, 8.03, 12.421], [0.769, 2.7, 5.649], [2.935, 8.624, 13.784], [2.774, 8.664, 6.048], [2.64, 6.227, 7.211], [7.698, 1.361, 9.406], [5.498, 5.743, 5.711], [5.507, 5.538, 10.61], [1.29, 6.825, 5.123], [4.812, 10.078, 5.642], [2.542, 7.17, 13.299], [6.266, 4.187, 11.209], [4.842, 3.332, 11.123], [4.939, 9.667, 10.224], [6.309, 0.128, 5.837], [5.06, 5.32, 7.217], [8.995, 9.913, 10.69], [5.768, 0.152, 12.482], [3.364, 4.581, 9.14], [6.863, 2.955, 7.28], [2.055, 2.389, 6.606], [5.083, 1.65, 9.016], [7.35, 0.624, 16.488], [10.346, 6.828, 7.464], [1.585, 2.335, 8.164], [8.13, 5.674, 8.558], [1.804, 9.376, 14.656], [8.778, 1.016, 10.557], [7.458, 3.761, 10.198], [6.619, 6.899, 5.655], [2.006, 10.364, 11.438], [10.204, 1.584, 9.93], [10.197, 5.487, 13.284], [3.594, 10.123, 8.078], [2.75, 7.057, 5.818], [10.172, 4.141, 9.738], [8.629, 5.731, 11.225], [6.847, 4.589, 15.704], [6.418, 1.572, 5.077], [9.166, 7.465, 5.223], [1.061, 9.194, 10.828], [3.431, 10.082, 6.471], [10.021, 4.987, 5.712], [7.791, 7.989, 5.937], [2.642, 0.963, 6.107], [6.151, 4.342, 5.103], [6.517, 0.387, 7.422], [3.175, 5.68, 13.215], [4.148, 8.651, 14.874], [4.168, 0.349, 9.391], [4.999, 9.442, 11.815], [9.66, 3.036, 7.633], [8.67, 4.807, 9.892], [9.029, 7.041, 8.384], [10.364, 6.546, 5.853], [6.956, 3.012, 5.647], [6.589, 1.735, 8.307], [8.534, 3.008, 5.25], [9.867, 3.431, 6.058], [3.039, 5.254, 11.656], [10.003, 8.683, 10.889], [7.341, 9.453, 5.384], [6.067, 7.508, 23.916], [8.46, 9.257, 21.909], [3.26, 0.507, 23.864], [5.659, 4.113, 18.789], [5.738, 2.258, 22.105], [9.877, 0.504, 22.394], [6.067, 0.508, 23.917], [3.21, 9.259, 21.907], [8.292, 9.146, 19.784], [6.998, 9.286, 14.595], [1.96, 7.53, 19.579], [3.003, 2.144, 19.818], [0.263, 3.873, 18.41], [7.211, 9.257, 23.494], [4.399, 9.046, 17.945], [8.143, 2.212, 19.816], [4.625, 7.508, 22.39], [1.392, 3.953, 16.463], [3.012, 9.24, 19.669], [9.57, 2.233, 18.349], [8.942, 7.552, 16.17], [5.738, 5.757, 22.104], [3.209, 2.259, 21.907], [0.818, 0.504, 23.92], [3.209, 5.761, 21.908], [3.984, 2.987, 18.129], [8.508, 4.009, 23.868], [8.409, 5.805, 19.85], [1.963, 5.755, 23.495], [6.067, 4.009, 23.918], [0.488, 9.256, 22.107], [4.343, 0.622, 19.957], [7.212, 5.757, 23.495], [1.963, 2.256, 23.495], [4.151, 3.486, 15.406], [7.212, 2.257, 23.495], [0.817, 4.006, 23.923], [3.258, 4.008, 23.863], [7.034, 5.639, 18.185], [4.442, 7.622, 20.213], [8.459, 2.259, 21.91], [5.725, 7.458, 18.351], [1.835, 4.32, 19.54], [3.259, 7.508, 23.866], [9.875, 7.505, 22.395], [4.626, 4.009, 22.39], [1.798, 0.431, 20.064], [9.689, 4.031, 20.23], [4.36, 3.957, 20.336], [3.032, 5.94, 19.834], [0.487, 5.756, 22.108], [9.399, 4.76, 15.682], [1.647, 2.115, 18.184], [7.027, 9.082, 17.977], [0.487, 2.256, 22.11], [3.199, 9.896, 16.373], [4.414, 5.796, 18.332], [7.13, 0.417, 19.774], [0.819, 7.506, 23.92], [1.964, 9.254, 23.494], [9.875, 4.005, 22.396], [7.135, 4.059, 20.169], [8.508, 7.508, 23.869], [8.509, 0.506, 23.867], [9.184, 10.402, 14.278], [6.038, 0.443, 17.97], [4.627, 0.509, 22.392], [0.323, 0.455, 18.538], [5.738, 9.258, 22.104], [9.604, 0.502, 20.274], [8.459, 5.76, 21.91], [6.606, 2.404, 18.329], [0.083, 2.625, 14.195], [9.525, 9.404, 18.234], [2.281, 1.208, 15.583], [0.405, 4.338, 14.622], [1.941, 9.723, 17.865], [8.648, 9.669, 16.298], [4.38, 0.913, 16.799], [6.727, 4.196, 12.743], [7.062, 7.444, 19.887], [7.809, 6.616, 13.656], [7.334, 0.623, 13.617], [3.278, 9.527, 12.351], [4.685, 5.625, 13.842], [9.501, 5.498, 18.069], [0.514, 0.63, 14.466], [2.955, 2.69, 16.554], [1.249, 0.68, 12.549], [6.323, 7.054, 16.289], [6.14, 7.576, 14.298], [6.317, 2.138, 14.414], [8.183, 5.954, 16.534], [10.394, 0.337, 16.426], [2.182, 4.725, 14.04], [8.307, 1.47, 12.027], [9.538, 7.472, 20.316], [5.817, 3.904, 14.421]]}, "structure_after_r2SCAN": {"cell_angstrom": [10.5, 10.5, 29.0], "elements": "Si Si O O Si O Si O O O O O Si O O O Si O O O O Si O O Si O O O O O Si O O O O O O Si O O Si O O O Si O O O O O O Si O Si O O O Si O Si Si O Si Si Si Si Si O Si O Si O O O O Hf O Hf O O Hf O O Hf Hf Hf O Hf Hf O Hf O O O O O O O O Hf Hf O O O Hf Hf O Hf O O O O O Hf O O Hf Hf O O O Hf O O O O O Hf O O O Hf Hf O O O O Hf Hf Hf O O O O O O O Nb O Zr O O O O Zr O O O Zr Nb O O Zr O Nb O O O O Nb", "tags": "11101100101010010100111100111001100011101110011100100000011110100000011022212222111112112111122221212221221222112112221111211121112221221121212111111111111111111111111111", "positions_angstrom": [[9.134, 6.516, 12.604], [4.165, 4.845, 10.525], [9.68, 7.708, 9.68], [8.092, 8.083, 7.545], [0.138, 2.796, 8.89], [9.746, 7.984, 12.242], [3.524, 4.917, 7.57], [3.116, 3.634, 6.626], [2.897, 0.75, 10.318], [4.098, 6.416, 5.078], [5.5, 8.198, 12.372], [0.769, 2.7, 5.649], [3.029, 8.801, 13.794], [2.774, 8.664, 6.048], [2.64, 6.227, 7.211], [7.683, 1.376, 9.414], [5.498, 5.743, 5.711], [5.624, 5.61, 10.463], [1.29, 6.825, 5.123], [4.812, 10.078, 5.642], [2.614, 7.33, 13.384], [6.329, 4.284, 11.172], [4.873, 3.479, 11.162], [5.016, 9.806, 10.222], [6.309, 0.128, 5.837], [5.06, 5.32, 7.217], [9.012, 9.974, 10.681], [5.779, 0.338, 12.532], [3.383, 4.608, 9.144], [6.863, 2.955, 7.28], [2.055, 2.389, 6.606], [5.068, 1.718, 8.973], [7.45, 0.875, 16.37], [10.346, 6.828, 7.464], [1.585, 2.335, 8.164], [8.13, 5.674, 8.558], [1.928, 9.579, 14.666], [8.789, 1.072, 10.55], [7.532, 3.773, 10.218], [6.619, 6.899, 5.655], [2.035, 10.429, 11.398], [10.207, 1.634, 9.922], [10.344, 5.61, 13.182], [3.594, 10.123, 8.078], [2.75, 7.057, 5.818], [10.221, 4.194, 9.713], [8.673, 5.801, 11.212], [6.969, 4.812, 15.748], [6.418, 1.572, 5.077], [9.166, 7.465, 5.223], [1.092, 9.254, 10.795], [3.431, 10.082, 6.471], [10.021, 4.987, 5.712], [7.791, 7.989, 5.937], [2.642, 0.963, 6.107], [6.151, 4.342, 5.103], [6.517, 0.387, 7.422], [3.308, 5.878, 13.165], [4.299, 8.88, 14.81], [4.177, 0.406, 9.357], [5.075, 9.614, 11.816], [9.66, 3.036, 7.633], [8.716, 4.842, 9.9], [9.029, 7.041, 8.384], [10.364, 6.546, 5.853], [6.956, 3.012, 5.647], [6.589, 1.735, 8.307], [8.534, 3.008, 5.25], [9.867, 3.431, 6.058], [3.201, 5.577, 11.574], [10.028, 8.75, 10.849], [7.341, 9.453, 5.384], [6.383, 7.852, 23.823], [8.776, 9.601, 21.816], [3.576, 0.851, 23.77], [5.938, 4.432, 18.671], [6.054, 2.602, 22.012], [10.193, 0.848, 22.301], [6.383, 0.852, 23.823], [3.526, 9.603, 21.813], [8.546, 9.451, 19.724], [7.146, 9.457, 14.532], [2.243, 7.85, 19.505], [3.28, 2.486, 19.721], [0.515, 4.198, 18.311], [7.527, 9.601, 23.4], [4.632, 9.365, 17.854], [8.409, 2.54, 19.733], [4.941, 7.852, 22.296], [1.57, 4.213, 16.359], [3.266, 9.555, 19.585], [9.814, 2.565, 18.256], [9.112, 7.839, 16.116], [6.054, 6.101, 22.011], [3.525, 2.603, 21.814], [1.134, 0.848, 23.826], [3.525, 6.105, 21.814], [4.223, 3.344, 18.017], [8.824, 4.353, 23.775], [8.707, 6.134, 19.754], [2.279, 6.099, 23.401], [6.383, 4.353, 23.825], [0.804, 9.6, 22.013], [4.65, 0.98, 19.786], [7.528, 6.101, 23.401], [2.279, 2.599, 23.401], [4.285, 3.742, 15.291], [7.528, 2.601, 23.401], [1.133, 4.35, 23.829], [3.574, 4.351, 23.769], [7.301, 5.987, 18.111], [4.728, 7.965, 20.12], [8.775, 2.603, 21.817], [5.976, 7.776, 18.297], [2.115, 4.649, 19.421], [3.575, 7.852, 23.772], [10.191, 7.849, 22.301], [4.942, 4.353, 22.297], [2.094, 0.764, 19.986], [9.987, 4.37, 20.141], [4.657, 4.293, 20.233], [3.311, 6.249, 19.751], [0.803, 6.1, 22.014], [9.573, 5.0, 15.595], [1.892, 2.425, 18.11], [7.249, 9.407, 17.943], [0.803, 2.6, 22.016], [3.397, 10.178, 16.302], [4.678, 6.119, 18.255], [7.404, 0.738, 19.714], [1.135, 7.849, 23.826], [2.28, 9.598, 23.4], [10.191, 4.349, 22.302], [7.419, 4.388, 20.054], [8.824, 7.852, 23.776], [8.825, 0.85, 23.774], [9.304, 10.637, 14.271], [6.219, 0.752, 17.967], [4.943, 0.853, 22.298], [0.561, 0.771, 18.458], [6.054, 9.602, 22.01], [9.89, 0.846, 20.188], [8.775, 6.104, 21.816], [6.849, 2.694, 18.262], [0.181, 2.811, 14.114], [9.76, 9.712, 18.171], [2.469, 1.442, 15.487], [0.574, 4.507, 14.544], [2.159, 10.024, 17.794], [8.802, 9.954, 16.282], [4.529, 1.236, 16.77], [6.816, 4.398, 12.691], [7.338, 7.748, 19.827], [7.951, 6.706, 13.712], [7.401, 0.809, 13.645], [3.336, 9.634, 12.317], [4.813, 5.858, 13.801], [9.75, 5.794, 17.952], [0.644, 0.845, 14.432], [3.162, 2.921, 16.482], [1.288, 0.773, 12.489], [6.487, 7.33, 16.23], [6.268, 7.762, 14.252], [6.426, 2.387, 14.384], [8.382, 6.224, 16.424], [10.55, 0.655, 16.385], [2.342, 4.811, 13.88], [8.339, 1.568, 12.008], [9.826, 7.802, 20.218], [5.973, 4.154, 14.402]]}, "run_times": ["melt and quench of 2 cells with the learned potential PET-MAD, 64 runs (170 atoms): 2,002 to 7,638 s each on 4 vCPUs (AMD EPYC, Intel Xeon).", "r²SCAN relaxation, 128 runs (170 atoms): 120 to 1,322 s each on 16 vCPUs (AMD EPYC, Intel Xeon).", "HSE06 single point, 4 runs (170 atoms): 693 to 792 s each on 16 vCPUs (AMD EPYC)."]}